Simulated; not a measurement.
{"formula": "C12H11ClN2O8", "space_group": "C2/c", "property": "Bader charges", "method": {"name": "r²SCAN+rVV10, with Bader's analysis of the density", "program": "our DFT code", "known_error": "In our tests on over 100 crystals, our DFT code's and VASP's mean charges of an element differed by 0.01 e in the median, and by about 0.3 e at most, in perchlorates, where our DFT code's match a calculation with all the electrons."}, "notes": ["Sites are numbered by element in the order of the structure's list, and are given only where an element's atoms differ by 0.05 e or more.", "A Bader charge is not an oxidation state: in a salt it's usually smaller, and in an alloy it also counts how the atoms share the space.", "Our own script averages the atoms' charges, and gives any maximum of the density on a bond between two like atoms of a non-metal or metalloid to those atoms.", "The remaining notes are on the crystal's structure and ground state.", "In a crystal of molecules, the gap in r²SCAN+rVV10 was typically 35 to 45% narrower than by G₀W₀ in our tests."], "structure": {"cell": {"a": 11.444, "b": 9.47, "c": 13.578, "beta": 114.47}, "sites": [["C", "8f", 0.0998, 0.1965, 0.588], ["C", "8f", 0.1106, 0.2268, 0.6909], ["C", "8f", 0.1204, 0.3039, 0.5275], ["C", "8f", 0.151, 0.4393, 0.5706], ["C", "8f", 0.1573, 0.4647, 0.6729], ["C", "8f", 0.1779, 0.4466, 0.0066], ["H", "4c", 0.25, 0.25, 0], ["H", "8f", 0.0768, 0.0903, 0.5568], ["H", "8f", 0.0995, 0.1493, 0.7448], ["H", "8f", 0.1136, 0.2843, 0.4467], ["H", "8f", 0.1476, 0.3831, 0.808], ["H", "8f", 0.1747, 0.4323, 0.2105], ["O", "8f", 0.0504, 0.0493, 0.3456], ["O", "8f", 0.1017, 0.2266, 0.2469], ["O", "8f", 0.1544, 0.4721, 0.9106], ["O", "8f", 0.2235, 0.331, 0.0566], ["N", "8f", 0.1378, 0.3588, 0.7293], ["Cl", "4e", 0, 0.1389, 0.25]], "relaxed_in": "r²SCAN+rVV10", "starting_structure": "a measured one from the Crystallography Open Database"}, "values": {"mean_charges_e": {"C": 0.48, "H": 0.27, "O": -1.16, "N": -1.37, "Cl": 3.31}, "charges_of_unlike_sites_e": {"C1": 0.05, "C2": 0.49, "C3": 0.0, "C4": 0.04, "C5": 0.53, "C6": 1.76, "H1": 0.65, "H2": 0.12, "H3": 0.16, "H4": 0.14, "H5": 0.57, "H6": 0.17, "O1": -1.05, "O2": -1.07, "O3": -1.26, "O4": -1.25}, "mean_basin_volumes_Å3": {"C": 9.3, "H": 4.4, "O": 17.1, "N": 13.1, "Cl": 5.3}}, "ground_state": {"method": "r²SCAN+rVV10", "program": "our DFT code", "energy_above_hull_meV_per_atom": 428, "magnetic_order": "none"}, "notes_on_the_results": {"notes": ["The basins leave out 2% of the cell, where the density is under 0.001 electrons per bohr³.", "The remaining notes are on the crystal's structure and ground state.", "Its volume ends 7% smaller than in the measured structure from which it began. The calculation leaves out thermal and zero-point expansion."]}, "run_times": {"this_property": ["Our DFT code, r²SCAN+rVV10 single point with Bader charges (68 atoms, 75 k-points): 22 s on 16 vCPUs (AMD EPYC)."]}}